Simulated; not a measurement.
{"formula": "Cr2SnV3(PO4)6", "space_group": "P1", "property": "orbital make-up of the electronic states", "method": {"name": "r²SCAN+U (U = 1 eV on Cr and 1 eV on V), with Löwdin's projections of the states", "program": "our DFT code", "known_error": "In our tests on eleven compounds of Cr to Ni, VASP's U, which acts on other orbitals than our DFT code's, gave the d states 1 to 9 points more of the valence edge, in one made the lowest empty state another band's, and moved the d states' centre up by up to 0.4 eV and the anion's p down by up to 0.6 in the five where those were compared, while another choice of orbitals often changes a share by 10 to 60% of itself."}, "notes": ["Our DFT code projects the states on free atoms' orbitals, made orthogonal by Löwdin's method, and our own script averages over energy, so counts and shares are approximate.", "A shell's centre is the mean energy of the middle 80% of its filled states, over all its element's atoms, and its marks are the means around their 10% and 90% points. Its count includes its share of the bonds, so a formally empty shell has one too.", "Energies are from the Fermi level, and states are counted down to −12 eV, or −17 for Sn 5s. A shell may have gaps between its marks, so its centre is a mean and needn't be a level. Weight in a distant band can pull a mark far out, and the centre too.", "The U lowers the filled states of the shell that it acts on and raises the empty ones, so these figures depend on its size.", "Densities of states are of both spins, and are converged to about 5%, except beside narrow peaks and in dips. Those at the Fermi level are averaged over about 0.1 eV, so beside a steep edge they take in its tail.", "The rest of the states lies in shells that aren't named, such as most elements' outer s, or in no orbital, as between the atoms. Most metals' empty p shells aren't projected on, so their neighbours' counts and shares take in part of that weight.", "These states are calculated without spin–orbit coupling, which would split Sn 5p.", "The remaining notes are on the crystal's structure and ground state.", "r²SCAN+U can choose the wrong magnetic order, or give one to a crystal that really has none.", "With a U, an order of the d orbitals can distort a crystal far more than it really does."], "caution": "Some of these results are doubtful; see the notes after them.", "values": {"filled_shells": {"Cr 3d": {"electrons_per_atom": 4.2, "centre_eV": -3.13, "lower_mark_eV": -6.7, "upper_mark_eV": -0.8}, "Sn 5s": {"electrons_per_atom": 0.6, "centre_eV": -10.71, "lower_mark_eV": -12.0, "upper_mark_eV": -5.8}, "Sn 5p": {"electrons_per_atom": 0.9, "centre_eV": -8.18, "lower_mark_eV": -10.8, "upper_mark_eV": -4.9}, "V 3d": {"electrons_per_atom": 3.0, "centre_eV": -2.92, "lower_mark_eV": -7.8, "upper_mark_eV": -0.6}, "P 3p": {"electrons_per_atom": 1.0, "centre_eV": -7.4, "lower_mark_eV": -8.9, "upper_mark_eV": -4.5}, "O 2p": {"electrons_per_atom": 5.0, "centre_eV": -5.19, "lower_mark_eV": -8.8, "upper_mark_eV": -2.8}}, "states_at_the_fermi_level_per_eV_per_atom": 0.27, "mean_states_per_eV_per_atom_in_ranges_from_the_fermi_level": {"−1.5 to 0 eV": 0.13, "−0.3 to 0 eV": 0.098, "0 to 0.3 eV": 0.087, "0 to 1.5 eV": 0.099}, "shares_at_the_fermi_level_percent": {"Cr 3d": 67, "O 2p": 19, "V 3d": 5, "P 3p": 1, "the rest": 8}, "states_at_the_fermi_level_per_eV_per_atom_of_its_element": {"Cr 3d": 3.21, "Sn 5s": 0.005, "Sn 5p": 0.003, "V 3d": 0.15, "P 3p": 0.015, "O 2p": 0.077}}, "structure": {"cell": {"a": 8.409, "b": 8.421, "c": 8.592, "alpha": 118.98, "beta": 91.31, "gamma": 118.79}, "sites": [["Cr", "1a", 0, 0, 0], ["Cr", "1a", 0.497, 0.0078, 0.5054], ["Sn", "1a", 0.8538, 0.2936, 0.1485], ["V", "1a", 0.1395, 0.7228, 0.8629], ["V", "1a", 0.3503, 0.291, 0.6468], ["V", "1a", 0.6432, 0.7251, 0.3622], ["P", "1a", 0.045, 0.8069, 0.2558], ["P", "1a", 0.2536, 0.5229, 0.4702], ["P", "1a", 0.4487, 0.2133, 0.9572], ["P", "1a", 0.5402, 0.7972, 0.0478], ["P", "1a", 0.7421, 0.4946, 0.5448], ["P", "1a", 0.9522, 0.2142, 0.7536], ["O", "1a", 0.0068, 0.5834, 0.1853], ["O", "1a", 0.058, 0.8468, 0.0974], ["O", "1a", 0.0963, 0.3396, 0.2704], ["O", "1a", 0.1032, 0.1804, 0.6834], ["O", "1a", 0.185, 0.6342, 0.6194], ["O", "1a", 0.245, 0.9742, 0.414], ["O", "1a", 0.2488, 0.0372, 0.9386], ["O", "1a", 0.3223, 0.4049, 0.5089], ["O", "1a", 0.3894, 0.8363, 0.0128], ["O", "1a", 0.4119, 0.7042, 0.4494], ["O", "1a", 0.4344, 0.175, 0.7591], ["O", "1a", 0.4993, 0.5795, 0.8951], ["O", "1a", 0.4998, 0.4341, 0.1148], ["O", "1a", 0.5578, 0.8391, 0.2479], ["O", "1a", 0.5829, 0.3116, 0.5616], ["O", "1a", 0.6011, 0.1707, 0.9854], ["O", "1a", 0.6769, 0.6096, 0.4981], ["O", "1a", 0.7463, 0.9741, 0.0676], ["O", "1a", 0.7503, 0.0443, 0.5969], ["O", "1a", 0.8059, 0.3725, 0.3919], ["O", "1a", 0.89, 0.8308, 0.3254], ["O", "1a", 0.9017, 0.6719, 0.7383], ["O", "1a", 0.9383, 0.1687, 0.9126], ["O", "1a", 0.9971, 0.439, 0.8283]], "relaxed_in": "r²SCAN+U (U = 1 eV on Cr and 1 eV on V)", "starting_structure": "a calculated one from the Materials Project"}, "ground_state": {"method": "r²SCAN+U", "program": "our DFT code", "energy_above_hull_meV_per_atom": 67, "magnetic_order": "ferrimagnetic", "kind_of_order_is_decided_in_this_method": false}, "notes_on_the_results": {"notes": ["What a shell has below the lowest energy that is counted, as in the 2s bands of N, O and F, is left out, so its count can be short. That limit may run through a band here, so the marks and centres of Sn 5p may depend on it.", "Within 1.5 eV of the Fermi level the density of states, per eV and atom and averaged over about 0.1 eV, is highest (0.45) at −0.75 eV. It stays above half of that from −0.93 to −0.48 eV. Unaveraged, it is under 0.002, as in a gap or a very light band, from about −1.68 to −0.93 eV.", "The remaining notes are on the crystal's structure and ground state.", "The crystal's relaxation began in space group R3 with 36 atoms in the primitive cell, and didn't keep that symmetry.", "The magnetic order is undecided, since the lowest states are too close to rank with confidence.", "The electrons with a U may settle in several states, and this is the lowest that a search found in this cell.", "The ground state's Fermi level lies less than 0.1 eV above a gap of about 0.5 eV, with 1 electron between them for every 36 atoms, and less than 0.1 eV below a gap of about 0.6 eV, with 1 hole between them for every 36 atoms.", "The crystal comes out as a metal with its U, which suits insulators: a U favours moments, and an order of charges or orbitals that would open a gap can be missed."]}, "run_times": {"this_property": ["Our DFT code, r²SCAN+U single point with density of states (36 atoms, 150 k-points, 1,100-point k-mesh for the density of states, spin-polarised): 23 min on 16 vCPUs (AMD EPYC)."]}}